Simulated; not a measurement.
{"conductor": "TiSi2 (C54)", "space_group": "Fddd", "boundary": "(021) twin boundary", "disorientation_deg": 52, "series": ["The resistance of grain boundaries in TiSi2 (C54): twins by 180° about the boundary's normal", "The resistance of the (021) twin boundary in C54 conductors"], "method": "Landauer transmission at zero bias between two semi-infinite perfect crystals, from plane-wave PAW DFT in our DFT code, in r²SCAN, PBEsol and LAK (the meta-GGA of Lebeda, Aschebrock and Kümmel), all on one structure. The junction's potential comes from a slab of 157 atoms, with about 15 Å or more of each crystal, k-points that span 38 Å or more, a Gaussian smearing of 0.1 eV and no search for lower electronic states. The program then solved that slab again with Fermi–Dirac occupations at 300 K, on k-points that it chose for an error of 1% in the resistance (128 inequivalent ones in r²SCAN, where the table of runs counts the first run's). Each crystal's potential comes from a bulk run of its own. The plane waves fade out smoothly around 360 eV in r²SCAN, 330 eV in PBEsol and 570 eV in LAK. The conductance per area, G, is averaged over the electrons' energies at 300 K, with the atoms at rest, and is summed over 881 inequivalent k-points in r²SCAN, which the program refined. With G₁ and G₂ the perfect crystals' ballistic conductances, the specific resistance is 1/G − (1/G₁ + 1/G₂)/2, a formula that takes the arriving electrons' directions to be randomised. 1 fΩ m² is 10⁻¹⁵ Ω m².", "structure_found_by": "The clean boundary is flat, ordered and at 0 K. 2,845 trials on interatomic potentials, ranked by the learned potential PET-MAD, proposed its forms, at the crystal's own composition. r²SCAN relaxed the best in a periodic bicrystal, whose boundaries are about 12 Å apart, and this is the lowest that ended soundly, or the simplest that ties with it. It was then set between two perfect crystals at r²SCAN's lattice, which were held at the offset of that bicrystal's grains, and r²SCAN relaxed the 18 Å between them again, in a slab with about 7 Å or more of each.", "tests": "On 15 ordered grain boundaries in 11 conductors, 25 Å of each crystal in the slab changed the resistance by at most 0.5%. Relaxing a region about 10 Å thicker around each of those boundaries changed its resistance by at most 2%. As a second code, SIESTA with TBtrans repeated 200 of our smaller ordered boundaries in PBEsol, on the same structures and by the same formula. Of those, 95 had a guest, and 183 were drawn at random. It gave no result on 2 more. Our DFT code's whole resistance differed from SIESTA's by a median 1.3%, and by at most 20%.", "lab_check": "We found no usable measurement of the resistance of a boundary or fault in such a compound. On elemental metals' clean boundaries this method missed its lab check, as in earlier studies, since real polycrystals resisted up to several times as much.", "results": {"r²SCAN": {"specific_resistance_fOhm_m2": 2.29, "conductance_per_fOhm_m2": 0.2551, "perfect_crystal's_ballistic_conductance_per_fOhm_m2": 0.613, "percent_of_channels_reflected": 58.4, "program's_estimate_of_the_k_sum's_error_in_the_conductance_percent": 0.8}, "PBEsol": {"specific_resistance_fOhm_m2": 2.26, "conductance_per_fOhm_m2": 0.257, "perfect_crystal's_ballistic_conductance_per_fOhm_m2": 0.612, "percent_of_channels_reflected": 58.0, "program's_estimate_of_the_k_sum's_error_in_the_conductance_percent": 0.8}, "LAK": {"specific_resistance_fOhm_m2": 2.27, "conductance_per_fOhm_m2": 0.257, "perfect_crystal's_ballistic_conductance_per_fOhm_m2": 0.617, "percent_of_channels_reflected": 58.3, "program's_estimate_of_the_k_sum's_error_in_the_conductance_percent": 0.8}}, "range_across_methods_as_percent_of_their_mean": 1.4, "resistivity_that_one_such_boundary_across_a_line_every_10_nm_would_add_uOhm_cm": {"r²SCAN": 22.9, "PBEsol": 22.6, "LAK": 22.7}, "copper_calculated_likewise": {"boundary": "Σ5 (210)[001] symmetric tilt boundary", "specific_resistance_fOhm_m2": {"r²SCAN": 0.142, "PBEsol": 0.14, "LAK": 0.146}, "this_boundary's_over_that": {"r²SCAN": 16, "PBEsol": 16, "LAK": 16}}, "the_boundary": {"about": "In r²SCAN, for the clean boundary in the periodic bicrystal. A bond joins unlike atoms within 3.47 Å. An atom is disturbed if its neighbours lie, as a root mean square, over a tenth of the shortest bond from their places in either grain.", "lattice_constants_A": [4.779, 8.228, 8.521], "energy_J_m2": 1.29, "excess_volume_A3_per_A2": 0.16, "repeat's_area_A2": 45.2, "the_boundary's_plane_is": "no mirror or glide plane", "disturbed_atoms_per_nm2": 42.0, "net_bonds_missing_per_nm2": 6.6, "shortest_distances_A": {"bicrystal": {"Si–Si": 2.33, "Si–Ti": 2.42, "Ti–Ti": 3.03}, "bulk": {"Si–Si": 2.52, "Si–Ti": 2.55, "Ti–Ti": 3.19}}}, "its_electrons": {"method": "r²SCAN", "percent_reflected_at_0.15_eV_below_the_Fermi_level_at_it_and_0.15_eV_above": [58, 58, 56], "least_and_most_Bader_charge_e": {"between_the_crystals": {"Ti": [1.19, 1.25], "Si": [-0.82, -0.48]}, "in_the_lower_crystal": {"Si": -0.62, "Ti": 1.25}}}, "structure": {"repeat_in_the_plane_A": [[4.7789, 0.0, 0.0], [-2.3894, 9.4626, 0.0]], "lower_crystal": {"fills_the_heights_below_A": 3.113, "vectors_A": [[-4.7789, 0.0, 0.0], [-2.3894, -9.4626, 0.0], [-2.3894, -3.837, 1.8524]], "atoms_A": [["Ti", 0.582, 6.511, 8.809], ["Ti", -0.612, 7.536, 6.031], ["Si", -1.807, 7.978, 2.048], ["Si", -1.807, 9.141, 4.456], ["Si", -0.612, 6.328, 3.53], ["Si", -0.612, 8.743, 8.531]]}, "atoms_between_A": [["Ti", 0.578, 8.565, 3.26], ["Si", -0.609, 6.328, 3.519], ["Si", 0.582, 4.138, 3.892], ["Ti", 4.159, 1.918, 4.191], ["Si", -1.809, 9.152, 4.462], ["Si", 1.782, 6.944, 4.806], ["Ti", 2.974, 4.711, 5.082], ["Si", 1.761, 2.501, 5.404], ["Si", 2.96, 0.317, 5.76], ["Ti", -0.601, 7.529, 6.013], ["Si", 0.591, 5.288, 6.285], ["Si", -0.626, 3.14, 6.714], ["Ti", 0.565, 0.902, 6.979], ["Si", 1.786, 8.125, 7.188], ["Si", 2.955, 5.894, 7.511], ["Ti", 1.731, 3.713, 7.967], ["Si", 2.965, 1.493, 8.167], ["Si", -0.58, 8.742, 8.485], ["Ti", 0.609, 6.505, 8.772], ["Si", -0.67, 4.32, 9.105], ["Si", 0.485, 2.158, 9.612], ["Ti", 1.796, 9.291, 9.706], ["Si", -1.755, 6.945, 9.736], ["Si", 1.82, 0.478, 10.655], ["Si", 1.724, 5.049, 10.714], ["Ti", 2.902, 2.744, 10.723], ["Si", 0.865, 7.436, 11.13], ["Ti", -0.678, 5.696, 11.816], ["Si", 0.376, 3.356, 11.824], ["Si", -1.71, 8.21, 11.864], ["Ti", 0.578, 9.238, 12.815], ["Si", 1.878, 2.028, 13.072], ["Si", 2.903, 4.164, 13.333], ["Ti", 1.778, 6.546, 13.563], ["Si", -1.833, 8.788, 14.118], ["Si", 4.199, 1.456, 14.351], ["Ti", 0.586, 3.752, 14.511], ["Si", -0.576, 6.049, 14.627], ["Si", 0.603, 8.101, 15.243], ["Ti", 1.815, 0.931, 15.486], ["Si", 2.981, 3.185, 15.683], ["Si", 1.788, 5.349, 16.065], ["Ti", -1.77, 7.535, 16.389], ["Si", 4.207, 0.328, 16.684], ["Si", 0.597, 2.533, 17.03], ["Ti", -0.595, 4.765, 17.248], ["Si", 0.612, 6.962, 17.612], ["Si", -0.58, 9.152, 17.978], ["Ti", 2.994, 1.929, 18.244], ["Si", 1.803, 4.164, 18.502], ["Si", 3.004, 6.337, 18.882], ["Ti", 1.808, 8.573, 19.168], ["Si", 0.603, 1.344, 19.44], ["Si", -0.583, 3.535, 19.801], ["Ti", 0.613, 5.758, 20.089], ["Si", -0.582, 7.988, 20.368], ["Si", 2.998, 0.718, 20.734], ["Ti", 1.808, 2.954, 20.998], ["Si", 3.001, 5.183, 21.283]], "upper_crystal": {"fills_the_heights_above_A": 21.47, "vectors_A": [[4.7789, 0.0, 0.0], [2.3894, 9.4626, 0.0], [2.3894, 3.837, 1.8524]], "atoms_A": [["Ti", 1.807, 2.951, 21.006], ["Ti", 3.002, 1.927, 18.228], ["Si", 4.197, 1.484, 14.245], ["Si", 4.197, 0.321, 16.653], ["Si", 3.002, 3.134, 15.727], ["Si", 3.002, 0.72, 20.728]]}}, "run_times": ["r²SCAN relaxation between two leads, in our DFT code (105 atoms): 14 s on one H200.", "r²SCAN transmission in our DFT code (157 atoms): 198 s on one H200.", "PBEsol transmission in our DFT code (157 atoms): 162 s on one H200.", "LAK transmission in our DFT code (157 atoms): 308 s on one H200."]}